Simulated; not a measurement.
{"formula": "Cs2AgF4", "space_group": "Cmce", "property": "relaxed structure and ground state", "method": {"name": "r²SCAN+rVV10", "program": "dft", "in_general": "The crystal is relaxed with density functional theory in a plane-wave PAW code, using r²SCAN+rVV10, with spin. That is r²SCAN, a meta-GGA functional, with the nonlocal rVV10 term for dispersion forces. DFT starts from a learned potential's guess (PET-MAD or PET-OMat) where that lies near the starting structure, and from the starting structure too where the guess goes far. A few collinear magnetic orders are tried wherever a moment survives, and the relaxation keeps the starting symmetry unless such an order lowers it. All this is at 0 K, for perfectly ordered crystals, without zero-point energy, spin–orbit coupling or a Hubbard U.", "caveats": ["An early structure has it in I4/mmm. This is the accepted orthorhombic one, with long and short Ag–F bonds in each layer."]}, "structure": {"cell": {"a": 14.22, "b": 6.371, "c": 6.37}, "sites": [["Cs", "8d", 0.3563, 0, 0], ["Ag", "4a", 0, 0, 0], ["F", "8d", 0.1501, 0, 0], ["F", "8f", 0, 0.233, 0.233]], "relaxed_in": "r²SCAN+rVV10", "starting_structure": "a calculated one from the Materials Project", "before_relaxation": {"space_group": "Cmce", "cell": {"a": 14.291, "b": 6.435, "c": 6.434}, "sites": [["Cs", "8d", 0.3566, 0, 0], ["Ag", "4a", 0, 0, 0], ["F", "8d", 0.1494, 0, 0], ["F", "8f", 0, 0.2325, 0.2307]]}}, "values": {"volume_Å3_per_atom": 20.61, "density_g_per_cm3": 5.17, "formation_energy_eV_per_atom": -2.366, "cohesive_energy_eV_per_atom": 3.55, "band_gap_eV": 0.65, "least_direct_gap_eV": 1.17, "magnetic_order": "ferromagnetic", "net_spin_moment_μB_per_formula_unit": 1.0, "largest_atomic_spin_moment_μB": 0.56}, "notes_on_the_results": {"notes": ["Relaxed Cs₂AgF₄: space group Cmce, 14 atoms in the primitive cell, 20.61 Å³ per atom, 5.17 g/cm³", "Neighbours: Cs has 9 F (1 at 2.93, 4 at 3.05 and 4 at 3.19 Å). Ag has 6 F (2 at 2.10, 2 at 2.14 and 2 at 2.41 Å) [AgF₆ octahedron, uneven bonds]. F1 has 1 Ag at 2.14 Å and 5 Cs (1 at 2.93 and 4 at 3.19 Å). F2 has 2 Ag at 2.10 and 2.41 Å (180° apart) and 4 Cs at 3.05 Å. The shortest Cs–Ag distance is 3.78 Å.", "DFT ends in this structure both from the starting structure and from a learned potential's guess.", "Formation energy: −2.366 eV per atom, from bcc Cs (space group Im-3m), fcc Ag (space group Fm-3m) and F₂ molecules.", "Magnetism: undecided, since the lowest states are too close to rank with confidence. One has opposed spins and no net moment, and the results here are for another, which is ferromagnetic, with a net moment of 1.00 μB per formula unit (μ₀M = 0.081 T). The pairs that F bridges at over 140° are Ag–F–Ag at 4.50 Å (180°). The moments within atomic spheres, whose radii are about 0.4 of each atom's shortest bond and so grow with it, are Ag 0.56, F1 0.10, F2 0.11 μB.", "This is the lowest state found from ten collinear starts. On the structure relaxed from parallel spins, rougher runs with fewer k-points give the states these energies in meV per Ag, by the share of Ag–Ag pairs that are opposed: parallel, 0; none at 4.50 Å and all at 7.79 Å, +0.1; 1/4 at 4.50 Å and 1/4 at 7.79 Å, +4.0; half at 4.50 Å and none at 7.79 Å, +8.1; all at 4.50 Å and all at 7.79 Å, +31. With the full k-points, and relaxed only where that promised a gain, the best other state lies 0.1 meV per Ag higher. The list leaves out further states, from +8.1 up.", "Band gap (r²SCAN+rVV10): 0.65 eV, from the top of the valence bands at Γ in the majority spin to the bottom of the conduction bands at the zone-boundary point k = (1, 0, 0.5) in the other. The least direct gap within one spin is 1.17 eV, at a point near k = (0, 0.2, 0.24). Here k is in the reciprocal axes of the conventional cell."]}, "run_times": {"this_calculation": ["r²SCAN+rVV10 single point, 6 runs (14 atoms): from 11 s (48 k-points, light settings) to 25 s (4×4×4 k-mesh, spin-polarised, light settings) on 4 vCPUs, summing to 98 s.", "r²SCAN+rVV10 single point, 11 runs (spin-polarised): from 7 s (14 atoms, 48 k-points, light settings) to 41 s (28 atoms, 24 k-points, light settings) on 16 vCPUs, summing to 3.4 min.", "r²SCAN+rVV10 relaxation, 2 runs (14 atoms, spin-polarised): 10 s (36 k-points, 5 steps) and 25 s (72 k-points, 8 steps) on 16 vCPUs (Intel Xeon).", "r²SCAN+rVV10 single point with band energies, 4 runs (14 atoms, 128 k-points, spin-polarised): from 7 s (bands at 22 k-points) to 30 s (bands at 97 k-points) on 16 vCPUs, summing to 61 s.", "Together these used 87 vCPU-minutes."]}}